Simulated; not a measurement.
{"formula": "CaTi3Bi4", "space_group": "Fmmm", "property": "Bader charges", "method": {"name": "r²SCAN, with Bader's analysis of the density", "program": "our DFT code", "known_error": "In our tests on over 100 crystals, our DFT code's and VASP's mean charges of an element differed by 0.01 e in the median, and by about 0.3 e at most, in perchlorates, where our DFT code's match a calculation with all the electrons."}, "notes": ["Sites are numbered by element in the order of the structure's list, and are given only where an element's atoms differ by 0.05 e or more.", "A Bader charge is not an oxidation state: in a salt it's usually smaller, and in an alloy it also counts how the atoms share the space.", "Our own script averages the atoms' charges, and gives any maximum of the density on a bond between two like atoms of a non-metal or metalloid to those atoms.", "Electrons between the atoms, as in an electride, count as an atom's unless the density has a maximum there.", "The values leave out spin–orbit coupling."], "values": {"mean_charges_e": {"Ca": 1.38, "Ti": 0.94, "Bi": -1.05}, "charges_of_unlike_sites_e": {"Bi1": -0.9, "Bi2": -1.04, "Bi3": -1.13}, "mean_basin_volumes_Å3": {"Ca": 15.4, "Ti": 13.4, "Bi": 34.9}}, "structure": {"cell": {"a": 5.941, "b": 10.398, "c": 25.268}, "sites": [["Ca", "8i", 0, 0, 0.1951], ["Ti", "8i", 0, 0, 0.4097], ["Ti", "16j", 0.25, 0.25, 0.0935], ["Bi", "8h", 0, 0.3302, 0], ["Bi", "8i", 0, 0, 0.0681], ["Bi", "16m", 0, 0.1601, 0.3155]], "relaxed_in": "r²SCAN", "starting_structure": "a calculated one from the Open Quantum Materials Database"}, "ground_state": {"method": "r²SCAN", "program": "our DFT code", "energy_above_hull_meV_per_atom": 0, "magnetic_order": "none"}, "run_times": {"this_property": ["Our DFT code, r²SCAN single point with Bader charges (16 atoms, 240 k-points): 19 s on 16 vCPUs (AMD EPYC)."]}}